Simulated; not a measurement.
{"step": "H2* → 2 H*", "covered_by": "H*, 12 in the cell, or 9.7 a nm²", "face": "tetragonal MoSi₂(112)", "about": "Part of a network of reactions for the thermal atomic layer deposition of MoSi2 on itself. The slab was cut from the crystal at rev-vdW-DF2's lattice (a = 3.215, c = 7.867 Å), and is 8.3 Å thick, with its lowest 57% of atoms held and Si outermost. In rev-vdW-DF2 it had the lowest surface energy of 19 endings of 9 low-index faces that aren't polar, each in its smallest cell, at chemical potentials midway between those of the film's equilibria with its two neighbouring solids. In rev-vdW-DF2's tests of this slab with Cl, CO and an adatom, a finer k-mesh than the energies' moved an energy of adsorption by up to 0.02 eV (1.8%), a wider cell (where the site was the same) by 0.03 eV (2.3%), and more held layers by 0.09 eV (7.4%), where the percentages are of those energies' mean size. Its outer atoms shift off their symmetric places, in patterns that lie within 0.02 eV a cell of one another. The film is taken to be this form of the crystal, though it may grow in another, or be amorphous.", "method": "Plane-wave PAW DFT in our DFT code. rev-vdW-DF2 made the structures and vibrations, from starts that learned potentials proposed, and r²SCAN+rVV10, optB88-vdW and RPBE are single points on those structures. optB88-vdW is close kin to rev-vdW-DF2, so their agreement shows little. RPBE has no dispersion, so it binds large fragments too weakly, to the slab and to each other. A star marks what is adsorbed. Energies are electronic, with no zero-point energy unless they say so. PET-MAD ran with D3 dispersion. The slab is Mo24Si60, with its lowest 48 atoms held, in a cell of 1.24 nm² by 25 Å, with a dipole correction. Its k-mesh is 2×2 shifted for structures and 3×3 for energies, which are extrapolated from a Gaussian smearing of 0.2 eV. Each energy had a search for lower electronic states. rev-vdW-DF2's also tested for a magnet, and the other methods have spin only where it found one. In a bond or a structure the slab's atoms are marked (s) and the layer's (l), and z is from the slab's highest atom under the layer alone. Atoms count as bonded within 1.22 times the sum of their covalent radii plus 0.1 Å, and hollows of different stacking aren't told apart. Wavenumbers are with the slab held still, so by the reduced mass the stretch of a bond to one of its atoms is too low, by up to about half where that atom is much the lighter. The layer is held still too, so the stretch of a heavy atom's bond to one of its light atoms can be several times too low. The layer's copies are spectators, and whatever the equation names is added to them. Every structure has that same count, which stay whole on the slab but are arranged anew, and its energy is taken against the layer alone, as its own search arranged it, which needn't be the lowest way. What is added can squeeze the spectators into the rest of a small cell, which can cost more than on a wide face at this coverage. Only a metal atom that is added, bare or in a complex, may bond to spectators, and not if one of its ligands is their like. Any other bond to one counts as another species, and so as another step. Whether such a layer would form, or last at a process's temperature, isn't tested here. Each reactant and product is at its lowest found, in a cell of its own with the whole layer. But H2* was sought by landing the free molecule, so a lower form may lie behind a barrier. A path may pass through such a form, and the values still count from the given one.", "the_layer_alone_in_rev-vdW-DF2": {"copies_by_their_bonds": {"H to 1 Si": 6, "H to 1 Mo and 1 Si": 6}}, "search": "The learned potential PET-MAD began 18 scans and 40 guesses with the bonds half made, tried tops in 144 further arrangements of the spectators, and refined the lowest. DFT tried 2 of its lowest paths, and a lower one may exist. Moves between sites, of the spectators too, are taken to be faster than the step.", "known_errors": ["Against 15 barriers of small molecules on Ru, Rh, Ir and NiAl, derived from measurements (three are those of functionals that match molecular beams, one of them RPBE), the mean absolute error was 0.41 eV (46% of the mean size) in rev-vdW-DF2, 0.50 (55%) in r²SCAN+rVV10, 0.35 (39%) in optB88-vdW and 0.16 (18%) in RPBE. On average rev-vdW-DF2 put the 7 from the gas 0.56 eV (77%) too low, the 5 splittings on the surface 0.29 eV (31%) too low and the 3 recombinations 0.28 eV (22%) too high. In rev-vdW-DF2, 29 differences between them of over 0.2 eV (0.87 on average) were 58% off, and 86% had the right sign. So rev-vdW-DF2 missed our pass mark (0.2 eV and 25%, with differences under 50% off and 85% right in sign). RPBE met it. Trends between faces are barely tested. No measured case had a halogen, a precursor or a large ligand, or was on Mo or a silicide.", "That check is of clean faces. Among spectators only two values were checked, water's binding among O on Ru and CO's barrier to burning among O on Rh (with 0.44 of a layer, against the measured 0.5), and the mean absolute error was 0.18 eV (20% of the mean size) in rev-vdW-DF2, 0.33 (37%) in r²SCAN+rVV10, 0.18 (21%) in optB88-vdW and 0.27 (30%) in RPBE. These are too few for a pass.", "A lower arrangement may exist. A fragment that is no step's reactant has seldom had such a start.", "Of 161 random states and tops on covered faces, a search twice as long from another seed found one lower by over 0.1 eV for 29 (18%), by 1.12 eV at most, and only a higher one for 25. It found one for 1 of the 2 that had none.", "In 14 random cases with no spin in the narrower cells, VASP's r²SCAN+rVV10 gave the saddles' heights over their two ends within 0.008 eV of this program's on average (1.0% of their mean size), and 0.04 eV at worst."], "outcome": "The top is a saddle that was converged on DFT's forces, with a negative curvature along its mode. DFT relaxations from its two sides gave the structures before and after it. Those could stop at 0.05 eV/Å, so either may be a shelf and no true minimum. It's the highest point of a path of several stages, not all of which DFT followed. The reactants are still whole on both sides of this saddle, so it only changes how they're bound. A further search went on from there towards the products, and its top lies 0.29 eV lower in rev-vdW-DF2.", "top_above_the_reactants_eV": {"covered": {"rev-vdW-DF2": 1.35, "r²SCAN+rVV10": 1.37, "optB88-vdW": 1.36, "RPBE": 1.56, "range": "0.21 eV, 15% of their mean size (0.02 eV without RPBE)"}, "clean": {"rev-vdW-DF2": 0.7, "r²SCAN+rVV10": 0.66, "optB88-vdW": 0.76, "RPBE": 0.78}}, "top_above_the_free_molecule_eV": {"covered": {"rev-vdW-DF2": 1.27, "r²SCAN+rVV10": 1.3, "optB88-vdW": 1.26, "RPBE": 1.59, "range": "0.33 eV, 24% of their mean size (0.04 eV without RPBE)", "signs": "agree"}, "clean": {"rev-vdW-DF2": 0.64, "r²SCAN+rVV10": 0.61, "optB88-vdW": 0.69, "RPBE": 0.8}}, "top_above_the_products_eV": {"covered": {"rev-vdW-DF2": 1.25, "r²SCAN+rVV10": 1.41, "optB88-vdW": 1.21, "RPBE": 1.27, "range": "0.20 eV, 16% of their mean size (0.20 eV without RPBE)"}, "clean": {"rev-vdW-DF2": 1.68, "r²SCAN+rVV10": 1.86, "optB88-vdW": 1.76, "RPBE": 1.75}}, "reaction_energy_eV": {"covered": {"rev-vdW-DF2": 0.09, "r²SCAN+rVV10": -0.04, "optB88-vdW": 0.15, "RPBE": 0.28, "range": "0.32 eV, 229% of their mean size (0.19 eV without RPBE)", "signs": "differ"}, "clean": {"rev-vdW-DF2": -0.98, "r²SCAN+rVV10": -1.19, "optB88-vdW": -1.0, "RPBE": -0.97}}, "rise_of_the_top_from_the_clean_face_eV": {"rev-vdW-DF2": 0.63, "r²SCAN+rVV10": 0.69, "optB88-vdW": 0.57, "RPBE": 0.78, "range": "0.21 eV, 31% of their mean size (0.12 eV without RPBE)", "signs": "agree"}, "rates": {"about": "By transition-state theory, at kT/h over the highest in free energy of the top and the two sides, with no tunnelling, diffusion or count of equivalent paths. Where two fragments meet, a constant is per site, and is to be multiplied by both coverages. The adsorbate's atoms vibrate harmonically on a rigid slab, with imaginary modes and those under 50 cm⁻¹ raised to that, which understates the entropy of what is loosely bound. They leave out the layer's own vibrations and the entropy of its arrangements.", "°C": [200, 300, 400], "forward": {"rev-vdW-DF2_zero_point_change_to_the_top_eV": 0.04, "rev-vdW-DF2_prefactor_over_the_top_at_300_°C_per_s": "5.0e+10", "log10_rate_constant_per_s": {"rev-vdW-DF2": [-4.0, -1.5, 0.2], "r²SCAN+rVV10": [-4.3, -1.8, 0.0], "optB88-vdW": [-4.1, -1.6, 0.1], "RPBE": [-6.3, -3.4, -1.4], "range": [2.3, 1.9, 1.6], "range_without_RPBE": [0.3, 0.3, 0.2]}}, "backward": {"rev-vdW-DF2_zero_point_change_to_the_top_eV": 0.0, "rev-vdW-DF2_prefactor_over_the_top_at_300_°C_per_s": "1.7e+13", "log10_rate_constant_per_s": {"rev-vdW-DF2": [-0.2, 2.2, 3.9], "r²SCAN+rVV10": [-1.9, 0.8, 2.8], "optB88-vdW": [0.3, 2.6, 4.3], "RPBE": [-0.4, 2.1, 3.8], "range": [2.2, 1.8, 1.5], "range_without_RPBE": [2.2, 1.8, 1.5]}}, "from_the_gas": {"about": "Of an ideal gas that is trapped at every collision, and then either leaves or takes this step, on 15 sites a nm². It assumes a free way to where the path begins, which may be a ready hole in the layer, so the real chance may be orders of magnitude lower.", "collisions_per_site_and_s_at_10_Pa": [57000.0, 52000.0, 48000.0], "log10_chance_per_collision_if_the_way_in_is_free": {"rev-vdW-DF2": [-15.4, -12.9, -11.1], "r²SCAN+rVV10": [-15.8, -13.2, -11.4], "optB88-vdW": [-15.3, -12.8, -11.1], "RPBE": [-18.8, -15.7, -13.5], "range": [3.5, 2.9, 2.4], "range_without_RPBE": [0.5, 0.4, 0.3]}}}, "in_rev-vdW-DF2": {"apart": {"H2*": "it lies clear of the slab", "H*": "H to 1 Si"}, "along_the_path": {"before": {"eV_against_the_top_on_the_structures_mesh": -0.86, "parting_H1–H2_Å": 0.75, "bonded": "it lies clear of the slab"}, "top": {"eV_against_the_top_on_the_structures_mesh": 0.0, "parting_H1–H2_Å": 0.78, "bonded": "no bond to the slab"}, "after": {"eV_against_the_top_on_the_structures_mesh": -0.3, "parting_H1–H2_Å": 0.93, "bonded": "H to 1 Mo (×2)"}}, "at_the_top": {"bonds_to_the_slab_Å": "none, and the nearest contact is 2.26 Å", "own_bonds_Å": {"H1–H2": 0.78}, "bader_charge_e": -0.03, "bader_charges_e": {"H1": -0.02, "H2": -0.01}, "work_function_eV": {"the_layer_alone": 4.74, "with_it": 4.42}, "wavenumbers_cm-1": "569i 236 298 579 644 3779", "to_the_nearest_spectators_Å": ["H2–H(l) 2.28", "H2–H(l) 2.41", "H1–H(l) 3.96"], "structure_Å": "H1 0.00 0.00 0.97; H2 0.64 -0.43 1.10; H(l) 2.08 1.29 1.50; H(l) -1.01 -2.14 1.48; H(l) -2.96 2.57 0.43"}}, "notes": ["The two faces' tops are bound in unlike ways, so their difference includes a change of path."], "notes_on_the_results": {"doubts": ["H*, with the layer, moves an atom of the slab by about 0.82 Å, so it doesn't simply lie on the face as that was cut.", "The top, with the layer, moves an atom of the slab by about 0.81 Å, so it doesn't simply lie on the face as that was cut."]}, "run_times": ["a search for a fragment's layers with the learned potential PET-MAD (113 atoms): 2,880 s on 16 vCPUs (AMD EPYC).", "anneals by molecular dynamics, and relaxations with a learned potential, and not DFT (96 atoms): 117 s on one shared H100.", "relaxations with a learned potential, and not DFT (96 atoms): 1 s on one shared H100.", "rev-vdW-DF2 relaxation of a slab in our DFT code, 5 runs (96 atoms): 44 to 164 s each on 16 vCPUs (AMD EPYC, Intel Xeon).", "rev-vdW-DF2 single point on a slab in our DFT code, with a search for lower electronic states, 4 runs (96 to 98 atoms): 62 to 245 s each on 16 vCPUs (AMD EPYC, Intel Xeon).", "a search for a fragment's poses with the learned potential PET-MAD (86 atoms): 152 s on 16 vCPUs (AMD EPYC).", "a search for a step's saddles with the learned potential PET-MAD, 3 runs (86 to 98 atoms): 1,410 to 2,388 s each on 16 vCPUs (AMD EPYC).", "a search for a fragment's poses among spectators with the learned potential PET-MAD (98 atoms): 270 s on 16 vCPUs (AMD EPYC).", "rev-vdW-DF2 search for a saddle and its ends in our DFT code, with the learned potential PET-MAD choosing the steps, 2 runs (98 atoms): 888 to 1,178 s each on 16 vCPUs (AMD EPYC, Intel Xeon).", "r²SCAN+rVV10 single point on a slab in our DFT code, with a search for lower electronic states, 2 runs (96 to 98 atoms): 191 to 208 s each on 16 vCPUs (Intel Xeon).", "optB88-vdW single point on a slab in our DFT code, with a search for lower electronic states, 2 runs (96 to 98 atoms): 34 s each on 16 vCPUs (AMD EPYC).", "RPBE single point on a slab in our DFT code, with a search for lower electronic states, 2 runs (96 to 98 atoms): 28 to 37 s each on 16 vCPUs (AMD EPYC).", "rev-vdW-DF2 force constants of an adsorbate by finite differences in our DFT code (98 atoms): 293 s on 16 vCPUs (Intel Xeon)."]}